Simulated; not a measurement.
{"formula": "Lu2Ge2O7", "space_group": "P-1", "property": "point defect", "of": {"defect": "Ge on Lu's site", "site": ["Lu", "2i", 0.2313, 0.4462, 0.2434]}, "method": {"name": "HSE06 supercell at one k-point, with the atoms held where r²SCAN left them after a search in PBEsol, and corrected for its size", "program": "VASP 6.6.1, with our DFT code for the band gap and the permittivities, and pydefect 0.10.1 for the correction"}, "notes": ["Charges from +1 to −1 were calculated, in a supercell of 88 atoms whose images lie 9.9 Å apart. There, at one mean-value k-point, away from Γ, VASP relaxed twelve defect structures with PBEsol, and then, with r²SCAN, the best at each charge that the defect held. A relaxation stops, often at its first step in the second functional, once it is predicted to gain under 4 meV more in the first or 8 meV in the second, and that gain is counted. One that runs out of steps may have up to 50 meV left. The size correction (after Kumagai and Oba) uses a static permittivity of 11.0 to 14.9 by axis. Of two sites it is on the one that is lowest at a charge of +1, by 0.16 eV in PBEsol. Its other charges were started only there, and on another site its levels may differ.", "Only the nearest neighbours are listed, so longer bonds may be left out.", "The remaining notes are on the crystal's structure and ground state.", "The gap in r²SCAN is typically 20 to 30% too narrow, by our tests."], "caution": "Some of these results are doubtful; see the notes after them.", "structure": {"cell": {"a": 6.583, "b": 6.795, "c": 6.824, "alpha": 83.87, "beta": 63.16, "gamma": 82.19}, "sites": [["Lu", "2i", 0.2313, 0.4462, 0.2434], ["Lu", "2i", 0.2447, 0.8444, 0.8366], ["Ge", "2i", 0.2302, 0.9387, 0.3514], ["Ge", "2i", 0.298, 0.3336, 0.7299], ["O", "2i", 0.0385, 0.9008, 0.6403], ["O", "2i", 0.1369, 0.1613, 0.9271], ["O", "2i", 0.1435, 0.4632, 0.5959], ["O", "2i", 0.2555, 0.7657, 0.1692], ["O", "2i", 0.3516, 0.5114, 0.87], ["O", "2i", 0.3921, 0.1442, 0.2453], ["O", "2i", 0.4481, 0.7937, 0.4518]], "relaxed_in": "r²SCAN", "starting_structure": "a calculated one from the Open Quantum Materials Database"}, "values": {"host_band_gap_eV": 5.3, "stable_charges": [1, -1], "transition_levels": [{"charges": "+1/-1", "above_valence_band_eV": 3.03, "below_conduction_band_eV": 2.27}]}, "ground_state": {"method": "r²SCAN", "program": "our DFT code", "energy_above_hull_meV_per_atom": 46, "magnetic_order": "none"}, "notes_on_the_results": {"notes": ["VASP then ran HSE06 on three of the defect's structures and on the perfect cell, with the atoms held. Those are the states that were stable in r²SCAN or might become so, and the hybrid hasn't tested any other charge. The valence-band top is the perfect cell's highest level, moved by r²SCAN's step from its k-point to the true top, and the gap of 5.3 eV is HSE06's by our DFT code.", "As the Fermi level rises through the gap, the defect's charge goes from +1 to −1. (+1/−1) lies 3.03 eV above the valence-band top and 2.27 eV below the conduction-band bottom. It takes more than one electron at once (negative U), and there the charge 0 lies 0.30 eV higher.", "Counting from the valence-band top, the study from r²SCAN's energies, in the same gap, has (+1/−1) at 2.99 eV.", "At a charge of +1, it has 5 O at 1.85 to 1.98 Å, where Lu had 6 O at 2.18 to 2.54 Å (of which 1 O is now 3.06 Å away), and lies 0.3 Å off the site. At a charge of −1, it has 3 O at 2.03 to 2.10 Å, where Lu had 6 O at 2.18 to 2.54 Å (of which 3 O are now 2.50 to 3.06 Å away), and lies 0.3 Å off the site.", "HSE06 often makes so wide a gap too narrow, by a few tenths of an eV or, in the widest, by over 2 eV, so levels may lie further from one edge or both than is given, and one just inside the true gap may be missed.", "The remaining notes are on the crystal's structure and ground state.", "The crystal's relaxation began in space group P1 with 22 atoms in the primitive cell, and ended within 0.03 Å of the higher symmetry of space group P-1.", "The crystal lies 46 meV per atom above another structure of this formula, one built by analogy with a form of Ho₂Ge₂O₇, in space group Fd-3m.", "Another structure of this formula, a measured one (COD 1563634) in space group P4_12_12, lies 28 meV per atom below the crystal."], "on_the_method": {"known_error": "This sort of defect wasn't checked systematically, but donors' levels deeper than 0.1 eV were 0.3 eV from measured ones on average, and anion vacancies' 0.5 eV."}}, "run_times": {"this_property": ["Our DFT code, r²SCAN single point (22 atoms, 36 k-points): 20 s on 4 vCPUs (AMD EPYC).", "Our DFT code, r²SCAN single point (22 atoms, 180 k-points): 25 s on 16 vCPUs (AMD EPYC).", "Our DFT code, HSE06 single point with band energies (22 atoms, 3×3×3 k-mesh, bands at 1 k-point): 1.9 min on 16 vCPUs (AMD EPYC).", "Our DFT code, r²SCAN single point with band energies (22 atoms, 80 k-points, bands at 4 k-points): 16 s on 16 vCPUs (AMD EPYC).", "Our DFT code, r²SCAN DFPT Γ-point phonons, permittivity and Born charges with their ground state (22 atoms, 36 k-points, further k-points of its own for the field's response): 54 s on 16 vCPUs (AMD EPYC).", "pydefect, finite-size charge corrections, 13 runs: 2 to 4 s each on 4 vCPUs, summing to 32 s.", "Its runs, timed or not, include those on the perfect crystal, and the semilocal search for the defect's structures."]}}